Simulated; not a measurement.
{"formula": "LaMgCo2", "space_group": "Amm2", "property": "magnetic ground state among collinear orders", "method": {"name": "r²SCAN", "program": "dft", "known_error": "On metals of V to Ni other than oxides and halides in our tests, it told rightly whether a magnet has a net moment or is an antiferromagnet in 82 of 96, made strong magnets' net moments 14% too large on average, and gave moments to 13 of 22 that have no magnetic order. Its competing phases and elements may have used any of our builds. Put on one zero, their energies agreed within 0.13 meV per atom in nine of ten, but about one magnetic run in fifty ended in another state."}, "notes": ["The moments are spins alone, and a site's is that within a sphere whose radius is about 0.4 of its atom's shortest bond.", "A label such as Co1 counts that element's sites, in the structure's order.", "r²SCAN puts the magnetic metals Cr, Fe and Co too low in energy beside many of their compounds, so one that has been made can seem unstable, most of all where that element is among its competing phases.", "Plain r²SCAN's moments in the antiferromagnetic metals that we tested were about right where the measured ones are large, but 1 to 2 μB too high where those are about 2 μB or less. Plain r²SCAN also gives moments, small or large, to many metals that have no magnetic order."], "caution": "Some of these results are doubtful; see the notes after them.", "values": {"magnetic_order": "antiferromagnetic", "kind_of_order_is_decided_in_this_method": true, "net_moment_μB_per_formula_unit": 0.0, "site_moments_μB": {"Co1": [1.58, -1.58], "Co2": [1.51, -1.51]}, "list_of_orders": [{"order": "the ground state's order (spins opposed in none of the Co1–Co2 pairs at 2.22 Å, all of the Co1–Co1 pairs at 4.21 Å, 3/4 of the Co1–Co2 pairs at 4.77 Å and half of the Co1–Co1 pairs at 5.38 Å)", "energy_meV_per_magnetic_atom": -42}, {"order": "spins opposed in none of the Co1–Co2 pairs at 2.22 Å, none of the Co1–Co1 pairs at 4.21 Å, half of the Co1–Co2 pairs at 4.77 Å and all of the Co1–Co1 pairs at 5.38 Å", "energy_meV_per_magnetic_atom": -10.6}, {"order": "parallel spins", "energy_meV_per_magnetic_atom": 0}]}, "structure": {"cell": {"a": 3.865, "b": 4.149, "c": 10.031}, "sites": [["La", "2a", 0, 0, 0], ["Mg", "2b", 0.5, 0, 0.2882], ["Co", "2a", 0, 0, 0.7158], ["Co", "2b", 0.5, 0, 0.6088]], "relaxed_in": "r²SCAN", "starting_structure": "a calculated one from the Alexandria database"}, "ground_state": {"method": "r²SCAN", "program": "dft", "energy_above_hull_meV_per_atom": 174}, "notes_on_the_results": {"notes": ["By their coarse meshes of k-points, the list's energies can be several meV off.", "Spins are parallel out to 3.87 Å, and opposed in all of the Co1–Co1 pairs at 4.15 Å and in all of the Co2–Co2 pairs at 4.15 Å. The spins form alternating (011) layers, 3.8 Å apart.", "This is the lowest state found from ten collinear starts. The list's distances and energies, per Co, are from rougher runs with fewer k-points, on the structure relaxed from parallel spins. With the two compared states relaxed and with the full k-points, this state lies 51 meV per Co below parallel spins. The list leaves out further states, from +132 up.", "In its magnetic order, a distortion strains the crystal by up to 0.2% and shifts atoms by up to 0.03 Å, which is averaged out in the structure that is given."]}}